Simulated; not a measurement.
{"formula": "Rb2Cr3As3", "space_group": "Amm2", "property": "Bader charges", "method": {"name": "r²SCAN, with Bader's analysis of the density", "program": "our DFT code", "known_error": "In our tests on over 100 crystals, our DFT code's and VASP's mean charges of an element differed by 0.01 e in the median, and by about 0.3 e at most, in perchlorates, where our DFT code's match a calculation with all the electrons."}, "notes": ["Sites are numbered by element in the order of the structure's list, and are given only where an element's atoms differ by 0.05 e or more.", "A Bader charge is not an oxidation state: in a salt it's usually smaller, and in an alloy it also counts how the atoms share the space.", "Our own script averages the atoms' charges, and gives any maximum of the density on a bond between two like atoms of a non-metal or metalloid to those atoms.", "Electrons between the atoms, as in an electride, count as an atom's unless the density has a maximum there.", "The remaining notes are on the crystal's structure and ground state.", "r²SCAN puts the magnetic metals Cr, Fe and Co too low in energy beside many of their compounds, so one that has been made can seem unstable, most of all where that element is among its competing phases.", "r²SCAN can give a metal moments that are too large, or that the real one lacks, and can choose the wrong order.", "r²SCAN's large moments on Cr made several metals' volumes over 5% too large in our tests."], "caution": "The crystal's structure or ground state is in some doubt; see the notes after the results.", "values": {"mean_charges_e": {"Rb": 0.76, "Cr": 0.69, "As": -1.2}, "charges_of_unlike_sites_e": {"Cr1": 0.63, "Cr2": 0.67, "Cr3": 0.69, "Cr4": 0.73}, "mean_basin_volumes_Å3": {"Rb": 30.7, "Cr": 12.8, "As": 35.0}}, "structure": {"cell": {"a": 4.393, "b": 10.475, "c": 17.835}, "sites": [["Rb", "2a", 0, 0, 0], ["Rb", "2b", 0.5, 0, 0.2105], ["Rb", "4d", 0, 0.192, 0.8062], ["Cr", "2a", 0, 0, 0.621], ["Cr", "2b", 0.5, 0, 0.4574], ["Cr", "4d", 0, 0.143, 0.4916], ["Cr", "4e", 0.5, 0.147, 0.5905], ["As", "2a", 0, 0, 0.3771], ["As", "2b", 0.5, 0, 0.7023], ["As", "4d", 0, 0.2489, 0.6194], ["As", "4e", 0.5, 0.2463, 0.4604]], "relaxed_in": "r²SCAN", "starting_structure": "a calculated one from the Materials Cloud three-dimensional crystals database, as copied in the data set Massive Atomic Diversity"}, "ground_state": {"method": "r²SCAN", "program": "our DFT code", "energy_above_hull_meV_per_atom": 10, "magnetic_order": "ferrimagnetic"}, "notes_on_the_results": {"notes": ["The remaining notes are on the crystal's structure and ground state.", "The crystal's relaxation began in space group P-6m2 with 16 atoms in the primitive cell, and didn't keep that symmetry.", "A non-collinear magnetic order, of which none was calculated, is likely to be lower."]}, "run_times": {"this_property": ["Our DFT code, r²SCAN single point with Bader charges (16 atoms, 210 k-points, spin-polarised): 1.8 min on 16 vCPUs (AMD EPYC)."]}}